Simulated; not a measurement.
{"formula": "PbAcO2I", "space_group": "P2_1/m", "property": "refractive index and optical absorption", "method": {"name": "r²SCAN+rVV10 by independent particles, moved to HSE06's gap, without excitons, local fields, phonons or spin–orbit coupling", "program": "dft", "known_error": "In our tests on 54 crystals with direct gaps over 1.2 eV, it missed the refractive index measured below the gap by 3% on average, while Abbe numbers were about a quarter too high, and absorption near the edge was often only half the measured."}, "notes": ["If p, d or f levels of Pb and I form a band edge, spin–orbit coupling mixes them, which can brighten a weak or forbidden transition, though not one that parity forbids, and can shrink the spread between polarisations.", "The onsets share the error of HSE06's gap. In our tests on ten halides of Tl or Pb, HSE06 without spin–orbit coupling missed the measured gap by 0.3 eV on average, either way.", "In our tests on five halides of Tl or Pb, HSE06's gap with the coupling was 0.4 to 1.0 eV narrower than the measured one.", "Coordinates of k are in the reciprocal axes of the conventional cell.", "The remaining notes are on the crystal's structure and ground state.", "The gap in r²SCAN+rVV10 is typically 20 to 30% too narrow, by our tests.", "With spin–orbit coupling a gap in r²SCAN+rVV10 is usually too narrow, so it needn't be nearer the real one than the gap without."], "caution": "Some of these results are doubtful; see the notes after them.", "values": {"refractive_index_at_long_wavelengths": 2.09, "electronic_permittivity": 4.38, "refractive_index_at_589_nm": 2.16, "refractive_index_at_589_nm_by_polarisation": {"along b": 2.15, "along a": 2.15, "perpendicular to the ab plane": 2.18}, "birefringence_at_long_wavelengths": 0.031, "birefringence_at_589_nm": 0.035, "abbe_number": 23, "onset_of_direct_absorption_at_1_per_μm_eV": 4.31, "onset_above_band_gap_eV": 0.43, "onset_of_direct_absorption_at_10_per_μm_eV": 4.67, "direct_absorption_at_589_nm_per_μm": 0, "efficiency_of_an_ideal_solar_cell_0.5_μm_thick_by_direct_absorption_percent": 0.0}, "structure": {"cell": {"a": 7.786, "b": 4.296, "c": 8.392, "beta": 106.35}, "sites": [["Pb", "2e", 0.1481, 0.25, 0.416], ["Ac", "2e", 0.1635, 0.25, 0.9164], ["O", "2e", 0.0061, 0.25, 0.6239], ["O", "2e", 0.9849, 0.25, 0.118], ["I", "2e", 0.5499, 0.25, 0.7825]], "relaxed_in": "r²SCAN+rVV10", "starting_structure": "a calculated one from the Alexandria database"}, "ground_state": {"method": "r²SCAN+rVV10", "program": "dft", "energy_above_hull_meV_per_atom": 47, "magnetic_order": "none"}, "notes_on_the_results": {"notes": ["Every transition is moved up by 0.66 eV, which makes the least direct gap 4.08 eV, as in HSE06. The band gap in HSE06 is 3.88 eV, and without phonons nothing is absorbed between the two.", "The transition across r²SCAN+rVV10's least direct gap, at a point near k = (0.1, 0, 0.4), is weak: its Kane energy 2|p|²/m is 0.24 eV, as a mean over polarisations. The first transition at that point whose mean Kane energy is 1 eV or more lies 0.34 eV higher.", "Some polarisation reaches 1 per μm at 4.13 eV, and at 4.37 eV all of them do, a spread of 0.24 eV. The first polarisation lies nearly perpendicular to the ab plane and the last at 12° from a, 74° apart.", "Up to 11 eV, the mean ε₂, smoothed by 0.1 eV, has peaks of 7.1 at 6.1 eV and 6.6 at 7.7 eV.", "Spin–orbit coupling, which is left out, narrows the least direct gap by 0.22 eV, and may move the onsets by as much."]}, "run_times": {"this_property": ["HSE06 single point with band energies (10 atoms, 30 k-points, bands at 8 k-points): 26 s on 16 vCPUs (Intel Xeon).", "r²SCAN+rVV10 single point with independent-particle optics, 2 runs (10 atoms, 72 k-points): 59 s (1 k-point for the optics, 46 empty bands) and 16 min (73 empty bands, k·p interpolation between the k-points) on 4 vCPUs (Intel Xeon).", "Together these used 76 vCPU-minutes."]}}